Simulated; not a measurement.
{"formula": "KSb3O5", "space_group": "P2_1/c", "property": "refractive index and optical absorption", "method": {"name": "r²SCAN by independent particles, moved to HSE06's gap, without excitons, local fields, phonons or spin–orbit coupling", "program": "dft", "known_error": "In our tests on 54 crystals with direct gaps over 1.2 eV, it missed the refractive index measured below the gap by 3% on average, while Abbe numbers were about a quarter too high, and absorption near the edge was often only half the measured."}, "notes": ["If p, d or f levels of Sb form a band edge, spin–orbit coupling mixes them, which can brighten a weak or forbidden transition, though not one that parity forbids, and can shrink the spread between polarisations.", "The remaining notes are on the crystal's structure and ground state.", "The gap in r²SCAN is typically 20 to 30% too narrow, by our tests."], "structure": {"cell": {"a": 7.051, "b": 14.024, "c": 8.05, "beta": 120.36}, "sites": [["K", "4e", 0.0523, 0.2406, 0.45], ["Sb", "4e", 0.0146, 0.0147, 0.7108], ["Sb", "4e", 0.4599, 0.6019, 0.1364], ["Sb", "4e", 0.4893, 0.6439, 0.5747], ["O", "4e", 0.1775, 0.6312, 0.8953], ["O", "4e", 0.196, 0.0384, 0.5909], ["O", "4e", 0.254, 0.0984, 0.9325], ["O", "4e", 0.3361, 0.6562, 0.2889], ["O", "4e", 0.3917, 0.2252, 0.3623]], "relaxed_in": "r²SCAN", "starting_structure": "a measured one from the Crystallography Open Database"}, "values": {"refractive_index_at_long_wavelengths": 1.98, "electronic_permittivity": 3.94, "refractive_index_at_589_nm": 2.05, "refractive_index_at_589_nm_by_polarisation": {"at 28° from a": 2.0, "along b": 2.05, "at 58° from c": 2.11}, "birefringence_at_long_wavelengths": 0.091, "birefringence_at_589_nm": 0.105, "abbe_number": 20, "onset_of_direct_absorption_at_1_per_μm_eV": 4.3, "onset_above_band_gap_eV": 0.17, "onset_of_direct_absorption_at_10_per_μm_eV": 4.57, "direct_absorption_at_589_nm_per_μm": 0, "efficiency_of_an_ideal_solar_cell_0.5_μm_thick_by_direct_absorption_percent": 0.0}, "ground_state": {"method": "r²SCAN", "program": "dft", "energy_above_hull_meV_per_atom": 0, "magnetic_order": "none"}, "notes_on_the_results": {"notes": ["Every transition is moved up by 0.63 eV, which makes the least direct gap 4.19 eV, as in HSE06. The band gap in HSE06 is 4.13 eV, and without phonons nothing is absorbed between the two.", "The transition across r²SCAN's least direct gap, at Γ, is forbidden or nearly so: its Kane energy 2|p|²/m is under 0.01 eV. The first transition at that point whose mean Kane energy is 1 eV or more lies 0.62 eV higher.", "Some polarisation reaches 1 per μm at 4.26 eV, and at 4.43 eV all of them do, a spread of 0.18 eV. The first polarisation lies perpendicular to the ab plane and the last at 6° from a, 85° apart.", "Up to 11 eV, the mean ε₂, smoothed by 0.1 eV, has peaks of 4.9 at 5.1 eV and 5.2 at 6.4 eV.", "The onsets share the error of HSE06's gap. In our tests on crystals other than halides to which it gave 4 to 6 eV, HSE06 missed 14 measured band gaps by 0.4 eV on average, nearly always too narrow, and 28 edges of absorption by as much, either way."]}, "run_times": {"this_property": ["HSE06 single point with band energies (36 atoms, 10 k-points, bands at 7 k-points): 38 s on 32 vCPUs (Intel Xeon).", "r²SCAN single point with independent-particle optics (36 atoms, 24 k-points, 12-point k-mesh for the optics, 301 bands, k·p interpolation between the k-points): 1.7 min on 16 vCPUs (Intel Xeon).", "r²SCAN single point with independent-particle optics (36 atoms, 24 k-points, 1 k-point for the optics, 71 empty bands): 38 s on 16 vCPUs (Intel Xeon).", "Together these used 58 vCPU-minutes."]}}